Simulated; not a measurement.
{"subject": "A step of wet etching: the Si–Ge bond of Si(GeH₃)(OH)₂–GeH₃, attacked in water by HCl, with 3 further water molecules", "context": "The cluster is a free molecule that stands for one site of SiGe, with no lattice to hold it. The etchant is met in hydrochloric acid and the SC-2 clean. Clusters and etchants are crossed systematically, so this needn't be a workable etch, and one step's rate isn't a film's etch rate.", "cluster_smiles": "O[Si:1](O)([GeH3])[GeH3:2]", "etchant_smiles": "[ClH:3]", "numbered_atoms": "1 is the centre, 2 leaves it, and 3 or an atom like it attacks. Protons on N, O, S and halogens are free to move, so the names are of the starting forms.", "total_charge": 0, "method": {"search": "A learned potential (OrbMol-v2), with a correction for the solvent that we fitted to DFT, searched at random for the complexes, intermediates and saddles, with protons passing directly or by way of the other molecules. It kept only paths on which the named etchant breaks the named bond, though a water may bind the centre too, and which leave the cluster's other bonds whole. So an attack by another of the molecules, on another bond or on a capping group may be faster. Most of that search ran on a quicker network that we taught to copy the potential, which then refined the lowest. All structures are closed shells, so no path by way of radicals, or of the solid's own electrons and holes, was searched.", "structures_and_vibrations": "B3LYP-D4 in PySCF, in a C-PCM continuum of water with SMD's radii (but at least 2 Å for metals), then converged the lowest candidates, followed each saddle downhill to both its ends by relaxations in short steps, and gave the vibrations, by differences of its forces. Its basis is def2-SVP on H to F, and def2-TZVP on heavier atoms without the main groups' f functions, with diffuse functions on N, chalcogens and halogens. Every structure, vibration and energy here is from DFT or beyond. ", "energies": "Final energies are single points by PySCF, in the def2-TZVPD basis with density fitting, in SMD's continuum of water at 25 °C, with SMD18's radii for Br and I and at least 2 Å for each metal. Elements past Kr have def2's scalar-relativistic core potentials, and there is no other relativity, no spin–orbit coupling and no counterpoise correction. The second continuum is C-PCM, with 1.2 times the van der Waals radii (1.32 Å for H, and at least 2.4 Å for metals) and no surface tensions. The values in a vacuum are on the same structures. There most ions with two or more negative charges don't bind their last electrons, which only the basis holds in. CCSD(T) is a composite estimate of its basis limit in a vacuum, with ωB97M-V's solvation energy added: Hartree–Fock in quadruple zeta, MP2's correlation extrapolated from triple and quadruple zeta (both by PySCF), and Psi4's DLPNO-CCSD(T) less its local MP2 in triple zeta, with its normal cut-offs, but for a tight one on pairs and looser ones on triples. The bases are jun-cc-pV(n+d)Z for H, B to F and Al to Cl, cc-pwCVnZ for the d block, and aug-cc-pwCVnZ less its highest diffuse shell for the heavier p block, with core potentials from Cu on. The d block's outer cores and the heavier p block's d shells are correlated, and other cores are frozen. On 14 small reactions of ours, the local approximation was 0.014 eV (0.6% of their mean size) from canonical CCSD(T) on average, and at most 0.04 eV (3%), and bound every complex a little too weakly.", "charges_and_bond_orders": "Charges, Wiberg's bond orders (both in intrinsic atomic orbitals) and frontier levels are ωB97M-V's in SMD. Atoms are numbered by their lines in that point's own structure, and angles are in degrees.", "free_energies": "A free energy adds to each method's energy the zero-point and thermal terms of a rigid rotor and harmonic oscillator, with Grimme's free-rotor entropy for soft modes, at 1 mol/L. Each state is the lowest arrangement that was found for it, with no symmetry number or entropy of conformers, so values are for one bond. Changes of conformer and of hydrogen bonds, the moves of protons away from an intermediate's centre or within the reactants' and products' complexes, and a metal's uptake of water are all taken to be fast.", "barriers_and_rates": "The barrier is the largest rise in free energy along the path, from the separate reactants, their complex, or any intermediate that is reached before that rise's top. B3LYP-D4, with estimated thermal terms, judges which minima off the path are so reached. But where such a minimum seemed deep enough to raise the barrier, and its way in lay within about 30 kJ/mol of that top, ωB97M-V at 25 °C settles it for all methods. Every method's barrier is along the path that is lowest by ωB97M-V, which needn't be its own lowest. Rates are Eyring's, with no tunnelling or recrossing. The continuum is that of pure water at 25 °C at every temperature, which is a rough stand-in for a hot or concentrated bath, and its own entropy is counted in the energy. Bringing molecules together costs a gas's entropy here, so a barrier from the separate reactants probably grows too fast with temperature, by roughly 15 kJ/mol in 100 K, and these rates give no reliable activation energy."}, "known_errors": "These calculations missed their check against measurements, in every method. On 31 measured rates of molecules in water, ωB97M-V's barriers are 13 kJ/mol (17%) off on average, which is over a hundredfold in rate. It orders 49 of 53 clearly different pairs of molecules' rates rightly, but its differences are about as far off as the measured ones are large. Against 19 etch rates of Si, Ge and their compounds, each taken as one site's barrier, it's 27 kJ/mol (30%) off, and orders only 16 of 21 clear pairs rightly, so it doesn't predict selectivities. Its 22 activation energies are 30 kJ/mol (51%) too low on average. No molecule tested an oxidation, fluoride's attack on Si, or any bond of Si or Ge but Si–O, and nothing tested HfO₂, ZrO₂, a low-k film or any III–V compound but AlN. For bonds of Ge, ωB97M-V rightly makes SiGe slower than Si in TMAH, but with a barrier 40 kJ/mol (46%) too high. That of Ge in H₂O₂ is 57 (83%) too high, which wrongly makes it slower than Si there, though it really etches far faster. In our own tests, three new searches in place of the one, with an earlier and less thorough way of following them up, moved 102 barriers by 4 kJ/mol (6%) on average, 13 of them by over 10, and by at most 26. Converging and vibrating the structures again in a triple-zeta basis on every atom moved 21 smaller cases' barriers by 1.2 kJ/mol (1.4%) on average, and by at most 4. The forces leave out the grid's response. Adding it, on a finer grid, moved 34 structures' free energies by 0.3 kJ/mol on average (0.4% of a typical barrier), and by at most 3.", "separate_reactants": {"about": "The zero of every level is the cluster alone at 1 mol/L, and the etchant together with its waters at 1 mol/L, each in the continuum. That leaves out the coming together of Cl⁻ and H₃O⁺ from a dilute bath, whose free energy is +22 kJ/mol by ωB97M-V at 1 mol/L, from three waters round each.", "cluster": {"centre": "Si2", "centre's_charge": 1.14, "centre's_neighbours": [{"atoms": "Si2–Ge5", "group": "GeH₃, which leaves", "length_ang": 2.399, "bond_order": 0.91, "charge": 0.15}, {"atoms": "Si2–O1", "group": "OH", "length_ang": 1.664, "bond_order": 0.75, "charge": -0.91, "hydrogen_bonds_accepted": 0, "angle_from_the_leaving_atom": 110}, {"atoms": "Si2–O3", "group": "OH", "length_ang": 1.664, "bond_order": 0.75, "charge": -0.91, "hydrogen_bonds_accepted": 0, "angle_from_the_leaving_atom": 110}, {"atoms": "Si2–Ge4", "group": "GeH₃", "length_ang": 2.386, "bond_order": 0.94, "charge": 0.19, "angle_from_the_leaving_atom": 115}], "highest_filled_eV": -9.09, "lowest_empty_eV": 0.843}, "etchant_with_its_waters": {"molecules": "Cl⁻ + H₃O⁺ + 2 H₂O", "highest_filled_eV": -9.665}}, "mechanism": "direct: no adduct of the new group was found to lie on the path", "lowest_path_found": [{"point": "the reactants' complex", "molecules": "Ge₂SiH₈O₂ + Cl⁻ + H₃O⁺ + 2 H₂O", "free_energy_at_25_C_kJ_per_mol": {"ωB97M-V": 13.7, "PBE0-D3(BJ)": 8.1, "r²SCAN-D4": 9.5, "LC-ωPBE-D3(BJ)": 13.8, "ωB97M-V in C-PCM": 17.0}, "energy_without_thermal_terms_by_ωB97M-V_kJ_per_mol": -46.3, "centre": "Si2", "centre's_charge": 1.15, "centre's_neighbours": [{"atoms": "Si2–Ge5", "group": "GeH₃, which leaves", "length_ang": 2.394, "bond_order": 0.93, "charge": 0.18}, {"atoms": "Si2–O1", "group": "OH", "length_ang": 1.688, "bond_order": 0.66, "charge": -0.86, "hydrogen_bonds_accepted": 1, "angle_from_the_leaving_atom": 109}, {"atoms": "Si2–O3", "group": "OH", "length_ang": 1.641, "bond_order": 0.81, "charge": -0.91, "hydrogen_bonds_accepted": 0, "angle_from_the_leaving_atom": 108}, {"atoms": "Si2–Ge4", "group": "GeH₃", "length_ang": 2.402, "bond_order": 0.91, "charge": 0.15, "angle_from_the_leaving_atom": 113}]}, {"point": "saddle 1", "what": "Between the two ends of its descents, Si2–Cl6 forms and Si2–Ge5 breaks.", "unstable_mode_per_cm": "92i", "that_mode_mostly_changes": ["Si2–Ge5"], "free_energy_at_25_C_kJ_per_mol": {"ωB97M-V": 94.9, "PBE0-D3(BJ)": 95.3, "r²SCAN-D4": 96.8, "LC-ωPBE-D3(BJ)": 110.2, "ωB97M-V in C-PCM": 103.2}, "energy_without_thermal_terms_by_ωB97M-V_kJ_per_mol": 37.9, "centre": "Si2", "centre's_charge": 1.26, "centre's_neighbours": [{"atoms": "Si2–Ge5", "group": "GeH₃, which leaves", "length_ang": 3.127, "bond_order": 0.27, "charge": -0.3}, {"atoms": "Si2–O1", "group": "OH", "length_ang": 1.668, "bond_order": 0.72, "charge": -0.86, "hydrogen_bonds_accepted": 1, "angle_from_the_leaving_atom": 82}, {"atoms": "Si2–O3", "group": "OH", "length_ang": 1.679, "bond_order": 0.69, "charge": -0.85, "hydrogen_bonds_accepted": 1, "angle_from_the_leaving_atom": 81}, {"atoms": "Si2–Ge4", "group": "GeH₃", "length_ang": 2.374, "bond_order": 0.92, "charge": 0.21, "angle_from_the_leaving_atom": 82}, {"atoms": "Si2–Cl6", "group": "Cl", "length_ang": 2.155, "bond_order": 0.73, "charge": -0.44, "hydrogen_bonds_accepted": 0, "angle_from_the_leaving_atom": 174}]}, {"point": "intermediate 1", "what": "an intermediate with the bond broken and a new group on the centre", "molecules": "GeSiH₅O₂Cl + GeH₃⁻ + H₃O⁺ + 2 H₂O", "free_energy_at_25_C_kJ_per_mol": {"ωB97M-V": 75.3, "PBE0-D3(BJ)": 77.4, "r²SCAN-D4": 74.3, "LC-ωPBE-D3(BJ)": 90.8, "ωB97M-V in C-PCM": 81.0}, "energy_without_thermal_terms_by_ωB97M-V_kJ_per_mol": 26.6, "centre": "Si2", "centre's_charge": 1.36, "centre's_neighbours": [{"atoms": "Si2–Ge5", "group": "GeH₃, which leaves", "length_ang": 4.546, "bond_order": 0, "charge": -0.29}, {"atoms": "Si2–O1", "group": "OH", "length_ang": 1.648, "bond_order": 0.73, "charge": -0.88, "hydrogen_bonds_accepted": 1, "angle_from_the_leaving_atom": 46}, {"atoms": "Si2–O3", "group": "OH", "length_ang": 1.627, "bond_order": 0.81, "charge": -0.91, "hydrogen_bonds_accepted": 0, "angle_from_the_leaving_atom": 102}, {"atoms": "Si2–Ge4", "group": "GeH₃", "length_ang": 2.376, "bond_order": 0.92, "charge": 0.2, "angle_from_the_leaving_atom": 148}, {"atoms": "Si2–Cl6", "group": "Cl", "length_ang": 2.102, "bond_order": 0.82, "charge": -0.39, "hydrogen_bonds_accepted": 0, "angle_from_the_leaving_atom": 67}]}, {"point": "saddle 2", "what": "Between the two ends of its descents, H10 moves from O1 to Ge5 and H21 moves from O8 to O1.", "unstable_mode_per_cm": "958i", "that_mode_mostly_changes": ["O1–H10", "Ge5–H10"], "free_energy_at_25_C_kJ_per_mol": {"ωB97M-V": 79.3, "PBE0-D3(BJ)": 75.0, "r²SCAN-D4": 68.7, "LC-ωPBE-D3(BJ)": 89.6, "ωB97M-V in C-PCM": 82.5}, "energy_without_thermal_terms_by_ωB97M-V_kJ_per_mol": 40.7, "centre": "Si2", "centre's_charge": 1.37, "centre's_neighbours": [{"atoms": "Si2–Ge5", "group": "GeH₃, which leaves", "length_ang": 4.171, "bond_order": 0, "charge": -0.16}, {"atoms": "Si2–O1", "group": "OH", "length_ang": 1.616, "bond_order": 0.83, "charge": -0.92, "hydrogen_bonds_accepted": 1, "angle_from_the_leaving_atom": 39}, {"atoms": "Si2–O3", "group": "OH", "length_ang": 1.659, "bond_order": 0.71, "charge": -0.88, "hydrogen_bonds_accepted": 1, "angle_from_the_leaving_atom": 120}, {"atoms": "Si2–Ge4", "group": "GeH₃", "length_ang": 2.384, "bond_order": 0.91, "charge": 0.16, "angle_from_the_leaving_atom": 75}, {"atoms": "Si2–Cl6", "group": "Cl", "length_ang": 2.11, "bond_order": 0.8, "charge": -0.4, "hydrogen_bonds_accepted": 0, "angle_from_the_leaving_atom": 129}], "other_changing_bonds": [{"atoms": "O1–H10", "length_ang": 1.19, "bond_order": 0.43}, {"atoms": "O1–H21", "length_ang": 1.518, "bond_order": 0.19}, {"atoms": "Ge5–H10", "length_ang": 1.905, "bond_order": 0.48}, {"atoms": "O8–H21", "length_ang": 1.032, "bond_order": 0.64}]}, {"point": "the products' complex", "molecules": "GeSiH₅O₂Cl + GeH₄ + 3 H₂O", "free_energy_at_25_C_kJ_per_mol": {"ωB97M-V": -59.8, "PBE0-D3(BJ)": -42.7, "r²SCAN-D4": -47.0, "LC-ωPBE-D3(BJ)": -54.9, "ωB97M-V in C-PCM": -59.4}, "energy_without_thermal_terms_by_ωB97M-V_kJ_per_mol": -101.4, "centre": "Si2", "centre's_charge": 1.36, "centre's_neighbours": [{"atoms": "Si2–Ge5", "group": "GeH₄, which leaves", "length_ang": 4.436, "bond_order": 0, "charge": 0.39}, {"atoms": "Si2–O1", "group": "OH", "length_ang": 1.63, "bond_order": 0.8, "charge": -0.93, "hydrogen_bonds_accepted": 0}, {"atoms": "Si2–O3", "group": "OH", "length_ang": 1.626, "bond_order": 0.8, "charge": -0.93, "hydrogen_bonds_accepted": 0}, {"atoms": "Si2–Ge4", "group": "GeH₃", "length_ang": 2.376, "bond_order": 0.93, "charge": 0.19}, {"atoms": "Si2–Cl6", "group": "Cl", "length_ang": 2.12, "bond_order": 0.77, "charge": -0.42, "hydrogen_bonds_accepted": 0}], "imaginary_modes_counted_as_real_per_cm": ["45i"]}], "barrier": {"at_25_C_kJ_per_mol": {"ωB97M-V": 94.9, "PBE0-D3(BJ)": 95.3, "r²SCAN-D4": 96.8, "LC-ωPBE-D3(BJ)": 110.2, "ωB97M-V in C-PCM": 103.2}, "range_over_the_methods_kJ_per_mol": 15.3, "that_range_as_percent_of_ωB97M-V's_barrier": 16, "by_ωB97M-V_it_runs": "from the separate reactants to saddle 1", "its_parts_by_ωB97M-V_kJ_per_mol": {"energy_in_a_vacuum": -11.9, "the_continuum": 49.8, "zero_point_energy": 5.2, "thermal_enthalpy": 1.5, "minus_T_times_entropy": 50.3}, "the_same_rise_by_the_structures'_B3LYP-D4_kJ_per_mol": 106.5}, "rates": [{"celsius": 25, "barrier_by_ωB97M-V_kJ_per_mol": 94.9, "log10_of_the_rate_per_second_with_1_mol_per_L_of_etchant_with_its_parts_together": {"ωB97M-V": -3.8, "PBE0-D3(BJ)": -3.9, "r²SCAN-D4": -4.2, "LC-ωPBE-D3(BJ)": -6.5, "ωB97M-V in C-PCM": -5.3}}, {"celsius": 80, "barrier_by_ωB97M-V_kJ_per_mol": 104.8, "log10_of_the_rate_per_second_with_1_mol_per_L_of_etchant_with_its_parts_together": {"ωB97M-V": -2.6, "PBE0-D3(BJ)": -2.7, "r²SCAN-D4": -2.9, "LC-ωPBE-D3(BJ)": -4.9, "ωB97M-V in C-PCM": -3.9}}], "net_reaction": {"about": "That bond's reaction with the neutral reagent, between separate molecules in the continuum with no explicit water, each at 1 mol/L but for water, which is pure. Against eight measured equilibria, ωB97M-V's net reactions are 28 kJ/mol (109%) too favourable for the four in which HF replaces a borate's OH, and 6 (47%) off on average for the rest.", "smiles": "Cl + O[Si](O)([GeH3])[GeH3] >> O[Si](O)(Cl)[GeH3] + [GeH4]", "free_energy_at_25_C_kJ_per_mol": {"ωB97M-V": -105.6, "PBE0-D3(BJ)": -94.7, "r²SCAN-D4": -102.8, "LC-ωPBE-D3(BJ)": -97.6, "CCSD(T)": -100.9, "ωB97M-V in C-PCM": -102.8}, "energy_without_thermal_terms_by_ωB97M-V_kJ_per_mol": -103.5}, "other_saddles_or_held_points": {"about": "These are the structures' own B3LYP-D4 energies, with no thermal terms, above the reactants' complex. None is on the paths above.", "list": [{"between": ["the reactants' complex", "an adduct"], "is_a_saddle": true, "energy_kJ_per_mol": 47.4, "changing_bonds_ang": ["O–H 1.16", "Si–Cl 3.10", "O–H 1.26"]}, {"between": ["the reactants' complex", "an adduct"], "is_a_saddle": true, "energy_kJ_per_mol": 63.0, "changing_bonds_ang": ["Si–O 3.29"]}, {"between": ["the reactants' complex", "an adduct"], "is_a_saddle": true, "energy_kJ_per_mol": 110.3, "changing_bonds_ang": ["Si–Cl 2.37"]}, {"between": ["intermediate 1", "an adduct"], "is_a_saddle": true, "energy_kJ_per_mol": 115.9, "changing_bonds_ang": ["Si–Ge 3.08"]}, {"between": ["intermediate 1", "an adduct"], "is_a_saddle": true, "energy_kJ_per_mol": 122.0, "changing_bonds_ang": ["O–H 1.42", "Si–Ge 3.07", "O–H 1.07"]}]}, "starts_in_the_search": 8415, "series": ["Si–GeH₃, with OH or GeH₃ on the centre, in which what changes is the number of GeH₃ groups on the centre", "Si(GeH₃)–GeH₃, with H or OH on the centre, in which what changes is the number of OH groups on the centre", "Si(GeH₃)–GeH₃, with OH or F on the centre, in which what changes is the number of F groups on the centre", "M(OH)₂ with two M′H₃ groups, one of which leaves, in which what changes is the elements M and M′", "Si(GeH₃)(OH)₂–GeH₃ with each etchant"], "structures_ang": {"the separate cluster": ["O -1.335 -1.035 1.150", "Si -0.541 0.064 0.185", "O -1.574 1.255 -0.349", "Ge 1.015 1.164 1.622", "Ge 0.428 -1.064 -1.697", "H -1.884 -1.717 0.731", "H -2.167 1.060 -1.092", "H 0.290 1.842 2.804", "H 2.030 0.153 2.190", "H 1.793 2.245 0.845", "H 1.190 -0.071 -2.600", "H 1.421 -2.152 -1.238", "H -0.665 -1.744 -2.552"], "the reactants' complex": ["O -0.198 -0.479 -1.526", "Si -0.307 -1.340 -0.078", "O -1.251 -0.422 0.901", "Ge 1.897 -1.670 0.816", "Ge -1.465 -3.398 -0.474", "Cl -0.196 1.976 2.502", "O -1.775 3.046 0.004", "O 1.898 2.427 0.232", "O 0.066 2.127 -1.514", "H 0.252 -0.894 -2.281", "H -0.870 0.334 1.419", "H 1.823 -2.266 2.237", "H 2.681 -2.660 -0.073", "H 2.709 -0.360 0.887", "H -1.505 -4.248 0.813", "H -2.916 -3.137 -0.933", "H -0.749 -4.217 -1.568", "H -1.392 2.769 0.873", "H -0.740 2.491 -0.981", "H -2.621 2.576 -0.062", "H 2.511 1.674 0.226", "H 1.336 2.289 1.036", "H 0.871 2.256 -0.875", "H -0.061 1.127 -1.582"], "saddle 1": ["O -1.432 -0.935 -0.530", "Si -0.951 0.535 -1.155", "O -0.191 1.556 -0.061", "Ge -0.428 0.722 -3.463", "Ge 1.843 -0.868 -1.073", "Cl -2.886 1.468 -0.998", "O -0.458 0.872 2.504", "O -2.186 -0.958 2.145", "O 1.773 -0.354 2.729", "H -0.747 -1.624 -0.565", "H 0.778 1.464 -0.097", "H 0.836 1.590 -3.610", "H -1.572 1.361 -4.289", "H -0.138 -0.684 -4.022", "H 2.759 -0.526 0.196", "H 3.026 -0.959 -2.124", "H 1.718 -2.426 -0.773", "H -3.104 -0.674 2.281", "H -0.413 1.255 1.578", "H -1.191 0.138 2.451", "H -2.073 -1.036 1.169", "H 2.440 0.134 3.239", "H 0.446 0.391 2.637", "H 2.151 -0.441 1.829"], "intermediate 1": ["O -1.106 -0.843 0.311", "Si -1.584 0.690 -0.059", "O -0.610 1.803 0.619", "Ge -3.815 1.083 0.658", "Ge 1.404 -2.193 -1.908", "Cl -1.445 0.858 -2.149", "O 1.992 2.012 -0.166", "O 0.893 -1.136 2.229", "O 2.632 -0.475 0.459", "H -0.724 -1.432 -0.379", "H 0.337 1.896 0.342", "H -4.238 2.514 0.281", "H -3.911 0.909 2.185", "H -4.754 0.076 -0.029", "H -0.148 -2.449 -1.584", "H 1.162 -1.688 -3.394", "H 1.727 -3.705 -2.269", "H 0.081 -1.045 1.679", "H 2.075 2.201 -1.116", "H 2.446 0.485 0.214", "H 1.980 -0.715 1.220", "H 0.791 -0.496 2.951", "H 2.309 -1.057 -0.375", "H 2.506 2.705 0.281"], "saddle 2": ["O -1.077 -0.096 0.131", "Si -1.458 1.036 -0.959", "O -0.658 2.424 -0.529", "Ge -1.036 0.386 -3.214", "Ge 0.446 -2.664 -0.673", "Cl -3.516 1.473 -0.796", "O 1.943 -1.348 2.498", "O -0.033 0.312 2.418", "O 0.686 2.717 1.886", "H -0.524 -1.089 -0.220", "H -0.832 3.240 -1.026", "H 0.475 0.187 -3.434", "H -1.545 1.480 -4.172", "H -1.770 -0.932 -3.520", "H -0.256 -4.078 -0.689", "H 1.653 -3.026 0.297", "H 1.228 -2.752 -2.040", "H 1.638 2.831 1.736", "H 1.843 -1.950 1.733", "H 1.930 -1.927 3.277", "H -0.505 0.122 1.520", "H 0.754 -0.338 2.480", "H 0.335 1.263 2.305", "H 0.277 2.732 0.990"], "the products' complex": ["O -0.759 -2.505 0.157", "Si -1.180 -0.946 -0.067", "O -0.599 0.069 1.063", "Ge -3.548 -0.788 -0.190", "Ge -0.873 3.478 -0.161", "Cl -0.354 -0.344 -1.924", "O 1.811 -3.110 0.469", "O 1.900 0.929 1.006", "O 3.125 -0.931 -0.632", "H 4.095 -0.961 -0.628", "H 2.390 0.325 0.400", "H -3.959 0.647 -0.565", "H -4.082 -1.757 -1.262", "H -4.180 -1.152 1.167", "H -0.815 3.334 1.369", "H -1.105 4.957 -0.524", "H 0.460 3.012 -0.772", "H -2.024 2.627 -0.720", "H 2.330 -2.360 0.094", "H 0.207 -2.744 0.283", "H 1.881 1.785 0.548", "H 0.352 0.391 1.044", "H 2.880 -0.823 -1.566", "H 2.047 -3.134 1.410"]}, "run_times": ["search by a learned potential (OrbMol-v2) plus a model of solvation (24 atoms): 726 s on 32 vCPUs (AMD EPYC).", "convergence of saddles, with the descents to their ends, by B3LYP-D4 in C-PCM water, in PySCF, 11 runs (24 atoms): 68 to 1,066 s each on 8 vCPUs (AMD EPYC, Intel Xeon).", "relaxation of the lowest candidates by B3LYP-D4 in C-PCM water, in PySCF, 3 runs (24 atoms): 474 to 886 s each on 8 vCPUs (AMD EPYC).", "vibrations by B3LYP-D4 in C-PCM water, in PySCF, 6 runs (13 to 24 atoms): 135 to 1,457 s each on 16 vCPUs (AMD EPYC, Intel Xeon).", "def2-TZVPD single points in PySCF, in four functionals in SMD water, and in ωB97M-V also in C-PCM and a vacuum, 13 runs (2 to 24 atoms): 9 to 888 s each on 4 vCPUs (AMD EPYC).", "search by a learned potential (OrbMol-v2) plus a model of solvation, 2 runs (11 to 13 atoms): 92 to 124 s each on 16 vCPUs (AMD EPYC, Intel Xeon).", "relaxation of the lowest candidates by B3LYP-D4 in C-PCM water, in PySCF, 5 runs (2 to 13 atoms): 16 to 324 s each on 4 vCPUs (AMD EPYC).", "vibrations by B3LYP-D4 in C-PCM water, in PySCF, 4 runs (2 to 11 atoms): 7 to 173 s each on 4 vCPUs (AMD EPYC).", "search by a learned potential (OrbMol-v2) plus a model of solvation, 3 runs (2 to 10 atoms): 9 to 34 s each on 4 vCPUs (AMD EPYC)."]}